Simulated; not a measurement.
{"formula": "NbFeP", "space_group": "Pnma", "property": "electron–phonon coupling and superconductivity", "method": {"name": "Harmonic phonons and their coupling to the electrons by linear response in r²SCAN, without spin–orbit coupling, and then the isotropic Eliashberg equations, with an assumed μ* of 0.13, the conventional value (arXiv:cond-mat/9604124), which we take at the phonons' root mean square energy", "program": "dft", "known_error": "In our tests on 39 superconductors it gave 0.3 to 5.5 times the measured transition temperature, and typically 1.3 times, on 20 its λ was typically 1.5 times the value inferred from experiment, and a few metals that hardly superconduct, or don't, got transitions of up to 12 K."}, "notes": ["The mesh of phonons stands for a supercell 12 Å wide. The electrons' smearing of 0.4 eV, with which the phonons were calculated, can hide a weak charge-density wave. For the sums over the Fermi surface, the phonons and their coupling were interpolated onto a much denser mesh.", "A transition temperature of zero means that none was found down to 0.1 K."], "caution": "Some of these results are doubtful; see the notes after them.", "structure": {"cell": {"a": 6.12, "b": 3.577, "c": 6.892}, "sites": [["Nb", "4c", 0.0201, 0.25, 0.1774], ["Fe", "4c", 0.1407, 0.25, 0.5628], ["P", "4c", 0.2792, 0.25, 0.8828]], "relaxed_in": "r²SCAN", "starting_structure": "a calculated one from the Materials Project"}, "values": {"electron_phonon_coupling_lambda": 0.14, "lambda_by_the_element_that_moves": {"Nb": 0.06, "Fe": 0.05, "P": 0.03}, "three_lowest_branches_share_of_lambda_percent": 12, "most_strongly_coupled_share_of_the_zone_that_gives_half_of_lambda_percent": 24, "superconducting_temperature_K": 0.0, "superconducting_temperature_at_other_mu_star_K": {"0.10": 0, "0.16": 0}, "superconducting_temperature_anisotropic_K": 0.0, "sommerfeld_coefficient_with_phonon_enhancement_mJ_per_K2_per_mol_of_formula_units": 2.0, "states_of_both_spins_at_fermi_level_per_eV_per_atom": 0.25, "plasma_energy_eV": 1.8, "root_mean_square_fermi_speed_1e6_m_per_s": 0.25, "coupling_weighted_logarithmic_mean_phonon_energy_meV": 27, "coupling_weighted_root_mean_square_phonon_energy_meV": 32, "lambda_times_mean_square_phonon_energy_meV2": 140, "phonon_energy_below_which_half_of_lambda_lies_meV": 27, "highest_phonon_energy_meV": 55}, "ground_state": {"method": "r²SCAN", "program": "dft", "energy_above_hull_meV_per_atom": 0, "magnetic_order": "none"}, "notes_on_the_results": {"notes": ["With an eighth of the points on the mesh for the Fermi surface, λ comes out within 1%. The full mesh's density of states is within 3% of the converged one. The phonons' own mesh wasn't refined. At q = (0, 0, 0.5), q = (0, 0.5, 0.5), q = (0.5, 0, 0) and q = (0.5, 0.5, 0) in the reciprocal axes of the cell that is given, where a distortion would double the primitive cell, the phonons are merely interpolated, so an instability there could be missed."]}, "run_times": {"this_property": ["r²SCAN single point, 2 runs (12 atoms): 6 s (60 k-points) and 21 s (588 k-points) on 4 vCPUs (AMD EPYC).", "r²SCAN relaxation (12 atoms, 270 k-points, 2 steps): 7 s on 16 vCPUs (AMD EPYC).", "r²SCAN DFPT electron–phonon coupling with its ground state, Boltzmann resistivity and Eliashberg equations (12 atoms, 216 k-points, 8-point q-mesh, 4,096-point fine k- and q-mesh): 60 min on 60 vCPUs (Intel Xeon).", "Together these used 60 vCPU-hours."]}}